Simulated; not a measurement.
{"formula": "RbTe3O6F", "space_group": "R-3", "property": "relaxed structure and formation energy", "method": {"name": "r²SCAN", "program": "our DFT code", "known_error": "On oxides and halides in our tests, it missed measured formation enthalpies by 0.07 eV per atom and volumes by 1% on average. Its competing phases and elements may have used any of our builds. Put on one zero, their energies agreed within 0.13 meV per atom in nine of ten, but about one magnetic run in fifty ended in another state."}, "notes": ["A learned potential took the relaxation's first steps, and DFT finished it. No distortion of lower symmetry was looked for, except any that an order of spins or orbitals brings, so the crystal may be unstable against one.", "The values with spin–orbit coupling rest on a further run, with no atom moved. All the others leave it out. In our tests on six compounds, our DFT code and VASP differed by 0.01 eV per atom on average in the coupling's effect on the formation energy.", "The hull is built from a list of measured and predicted phases of these elements, in the same method. Most of those were relaxed by a learned potential and then loosely by DFT, which in a few left the potential's cell as it was.", "A label such as O1 counts that element's sites, in the structure's order.", "The formation energy is relative to bcc Rb, trigonal Te, O₂ molecules and F₂ molecules.", "Our list of phases has no other structure of this formula, so none was compared.", "The gap in r²SCAN is typically 20 to 30% too narrow, by our tests."], "structure": {"cell": {"a": 9.496, "c": 14.714}, "sites": [["Rb", "6c", 0, 0, 0.1529], ["Te", "18f", 0.0166, 0.2646, 0.6305], ["O", "18f", 0.0309, 0.4732, 0.6234], ["O", "18f", 0.0347, 0.5701, 0.9237], ["F", "6c", 0, 0, 0.3456]], "relaxed_in": "r²SCAN", "before_relaxation": {"source": "a guess, made by putting other elements into another crystal's structure, and relaxing or resizing it with learned potentials", "space_group": "R-3", "cell": {"a": 9.515, "c": 14.463}, "sites": [["Rb", "6c", 0, 0, 0.1521], ["Te", "18f", 0.0171, 0.2644, 0.63], ["O", "18f", 0.0318, 0.4734, 0.6222], ["O", "18f", 0.0338, 0.5699, 0.9217], ["F", "6c", 0, 0, 0.3465]]}}, "values": {"formation_energy_eV_per_atom": -1.416, "energy_above_hull_meV_per_atom": 0, "cohesive_energy_eV_per_atom": 3.73, "band_gap_eV": 3.67, "gap_is_direct": false, "least_direct_gap_eV": 3.69, "density_g_per_cm3": 5.06, "volume_Å3_per_atom": 17.41, "magnetic_order": "none", "formation_energy_with_spin_orbit_eV_per_atom": -1.4, "band_gap_with_spin_orbit_eV": 3.64, "least_direct_gap_with_spin_orbit_eV": 3.66, "dimensions_of_bonding": 3, "is_polar": false, "nearest_neighbours_Å": {"Te–O": 1.9, "Te–F": 2.46, "Rb–F": 2.83}, "neighbours": {"Rb": "1 F at 2.83 Å and 6 O (3 at 2.94 and 3 at 2.99 Å) [3 more O at 3.63 Å]", "Te": "4 O at 1.90 to 2.17 Å and 1 F at 2.46 Å", "O1": "2 Te at 1.92 and 2.07 Å (132° apart) and 1 Rb at 2.99 Å", "O2": "2 Te at 1.90 and 2.17 Å (104° apart) and 1 Rb at 2.94 Å", "F": "3 Te at 2.46 Å and 1 Rb at 2.83 Å"}, "lowest_mixture_of_other_formulas": [{"formula": "TeO2", "space_group": "P4_32_12", "share_of_atoms": 0.545, "formation_energy_eV_per_atom": -1.056, "structure_is_from": "the Materials Project"}, {"formula": "RbTeO2F", "space_group": "P2_1/c", "share_of_atoms": 0.455, "formation_energy_eV_per_atom": -1.818, "structure_is_by_analogy": true}], "energy_above_that_mixture_meV_per_atom": -14}, "notes_on_the_results": {"notes": ["Through its 4 O and 1 F, Te shares an edge with 1 Te, and corners with 4 Te (Te–O/F–Te 118 to 132°). That count leaves out Rb.", "The relaxed crystal is itself among the listed phases, one built by analogy with a form of KTe₃O₆F.", "No moments survive from a start with parallel spins.", "The band gap is indirect, from a point near k = (0, 0, 0.5) to the zone-boundary point k = (0, 0, 1.5). The least direct gap lies at the zone-boundary point k = (0, 0, 1.5). Here k is in the reciprocal axes of the conventional cell."]}, "run_times": {"relaxation_and_ground_state": ["The learned potential PET-MAD, first guess at the structure, which DFT may not use (22 atoms): 15 s on 4 vCPUs (AMD EPYC).", "Our DFT code, r²SCAN single point, 2 runs (22 atoms): 5 s (3×3×3 k-mesh) and 15 s (32 k-points, spin-polarised) on 4 vCPUs (AMD EPYC).", "Our DFT code, r²SCAN single point (22 atoms, 108 k-points): 8 s on 16 vCPUs (AMD EPYC).", "Our DFT code, r²SCAN relaxation (22 atoms, 32 k-points, 7 steps): 7 s on 16 vCPUs (AMD EPYC).", "Our DFT code, r²SCAN single point with band energies, 2 runs (22 atoms, 3×3×3 k-mesh): 6 s (bands at 40 k-points) and 9 s (bands at 47 k-points) on 16 vCPUs.", "Our DFT code, r²SCAN single point with band energies (22 atoms, 3×3×3 k-mesh, bands at 15 k-points): 8 s on 4 vCPUs (AMD EPYC).", "Our DFT code, r²SCAN+SOC single point with band energies (22 atoms, 3×3×3 k-mesh, bands at 9 k-points): 14 s on 16 vCPUs (Intel Xeon).", "Together these used 15 vCPU-minutes."]}}